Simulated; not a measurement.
{"formula": "La4P3Se", "space_group": "Cmmm", "property": "plasma frequency and Fermi velocity", "method": {"name": "r²SCAN+rVV10", "program": "The DFT code and BoltzTraP2 26.3.1", "known_error": "In our tests on 28 metals, its plasma frequencies missed the measured ones by 13% in the median and were mostly too high, most of all in the magnets Fe and FeSn, at 1.7 and 2.6 times the measured."}, "notes": ["BoltzTraP2 interpolated the bands from 432 irreducible k-points. The sums over the Fermi surface are at 300 K, without spin–orbit coupling. The plasma frequency is Drude's, unscreened. All electrons are taken to have one mean free path λ, which isn't calculated. Correlations that make electrons heavier are left out."], "structure": {"cell": {"a": 8.572, "b": 12.107, "c": 4.274}, "sites": [["La", "4g", 0.2591, 0, 0], ["La", "4j", 0, 0.2541, 0.5], ["P", "2c", 0.5, 0, 0.5], ["P", "4e", 0.25, 0.25, 0], ["Se", "2d", 0, 0, 0.5]], "relaxed_in": "r²SCAN+rVV10", "starting_structure": "a calculated one from the Alexandria database"}, "values": {"plasma_frequency_eV": 3.4, "rms_fermi_velocity_1e5_m_per_s": 6.97, "resistivity_times_mean_free_path_1e-16_ohm_m2": 29.9, "lowest_plasma_frequency_eV": 3.34, "highest_plasma_frequency_eV": 3.46, "resistivity_times_mean_free_path_along_best_axis_1e-16_ohm_m2": 29.0, "resistivity_times_mean_free_path_along_worst_axis_1e-16_ohm_m2": 31.3}, "ground_state": {"method": "r²SCAN+rVV10", "program": "dft", "energy_above_hull_meV_per_atom": 0, "magnetic_order": "none"}, "notes_on_the_results": {"notes": ["The plasma frequency is 3.46 eV along c, 3.38 along a and 3.34 along b, with a root mean square of 3.40. On their own k-mesh, these sums have 0.25 states per eV and atom at the Fermi level.", "The resistivity times λ is 29.0 × 10⁻¹⁶ Ω m² along c, 29.5 along a and 31.3 along b, with a harmonic mean of 29.9."]}, "run_times": {"this_property": ["r²SCAN+rVV10 single point with band energies, 5 runs (8 atoms, 224 k-points): from 6 s (bands at 64 k-points) to 16 s (bands at 432 k-points) on 16 vCPUs, summing to 61 s.", "BoltzTraP2, band interpolation and Boltzmann transport, 3 runs (8 atoms, 2 bands): from 3 s (64 irreducible k-points) to 4 s (432 irreducible k-points) on 4 vCPUs (AMD EPYC), summing to 10 s.", "Together these used 17 vCPU-minutes."]}}